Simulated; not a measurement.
{"title": "The residual resistivity of amorphous CaSi2", "composition, at.%": {"Ca": 33.3, "Si": 66.7}, "the perfect crystal": "CaSi2 (space group R-3m), R-3m (166)", "series": ["The residual resistivity of amorphous Ca–Si", "The residual resistivity of CaSi2 (space group R-3m) as it loses its order", "The residual resistivity of amorphous silicides"], "method": "The Kubo–Greenwood formula, summed by our own script on the levels and velocities of plane-wave PAW DFT in VASP 6.6.1, in r²SCAN, PBEsol and LDA, all on structures that PBEsol relaxed at 400 eV on 2×2×2 k-points. Each method has one self-consistent run on each cell, on 8 other inequivalent k-points, at 400 eV, with a Gaussian smearing of 0.1 eV and the PBE PAW datasets Si and Ca_sv. The runs have no spin, and no moments were tried. A periodic cell conducts perfectly by itself, so each one's conductivity, as a mean over directions, was summed with an added scattering rate η of 0.1 to 0.5 eV (a Lorentzian's half width), and fitted to 1/(ρ + aη) + cη. The result is the cells' mean ρ, and the extrapolation is our own. The atoms are at rest, so it leaves out phonons, as well as grain boundaries, surfaces, spin–orbit coupling and localisation beyond the cell.", "structures found by": "Three glasses of 141 atoms in a cube were quenched on the learned potential PET-MAD-XS, which has no spin, with every mass set to 40 u. Each random packing was held at 2400 K for 4 ps, cooled to 720 K at a fixed volume, in 20 ps, and then further at zero pressure. The learned potential PET-MAD relaxed its atoms, and PBEsol then relaxed those and its volume. That is a far faster quench than any real one, and a deposited film may be less dense, differently ordered, partly crystalline or of several phases.", "our tests": "We haven't tested the size of the glass's cell, or the speed of its quench.", "lab check": "This method missed its lab check on glasses. r²SCAN (or PBEsol, for one with moments) was off by a factor of 1.5 on average, where our limit for passing is 1.35, against the measured resistivities of 14 amorphous alloys of transition metals with Si, Al or N. It was too low for 12 of them, and sevenfold too low for the richest in Si. It also put two of Ti with Si in the wrong order, among three pairs that differ only in composition. All were of two elements, only one had N, and none had Cu, Ru, Rh, Ir, B, C, O or two transition metals.", "doubts": ["In our lab check, glasses with 65% of Si or more came out too low, by up to sevenfold.", "Some of these results are doubtful; see the notes after them."], "results": {"r²SCAN": {"the residual resistivity, in µΩ·cm": 889, "the same from each cell alone, µΩ·cm": [853, 1030, 780], "the same from η of 0.2 to 0.6 eV, µΩ·cm": 814, "states at the Fermi level, per eV and atom": 0.2, "the perfect crystal's states there": 0.15, "energy over the perfect crystal, eV per atom": 0.2}, "PBEsol": {"the residual resistivity, in µΩ·cm": 646, "the same from each cell alone, µΩ·cm": [609, 719, 610], "the same from η of 0.2 to 0.6 eV, µΩ·cm": 593, "states at the Fermi level, per eV and atom": 0.25, "the perfect crystal's states there": 0.19, "energy over the perfect crystal, eV per atom": 0.167}, "LDA": {"the residual resistivity, in µΩ·cm": 645, "the same from each cell alone, µΩ·cm": [606, 719, 610], "the same from η of 0.2 to 0.6 eV, µΩ·cm": 591, "states at the Fermi level, per eV and atom": 0.25, "the perfect crystal's states there": 0.18, "energy over the perfect crystal, eV per atom": 0.174}}, "the methods' range, as % of their mean": 34, "each element's rough share of the states at the Fermi level within the atoms' spheres, in r²SCAN, %": {"Ca": 33, "Si": 67}, "the relaxed cells, in PBEsol": {"density, g/cm³": 2.47, "the perfect crystal's density, g/cm³": 2.5, "swelling over the perfect crystal with as many atoms, % by volume (unsure by 0.5 points or more)": 1.1, "shortest and typical distance from an atom of the first element to the nearest of the second, Å": {"Ca–Ca": [3.27, 3.62], "Ca–Si": [2.79, 2.93], "Si–Si": [2.29, 2.37]}}, "the first cell": {"vectors, Å": [[14.47, 0.0, 0.0], [0.0, 14.47, 0.0], [0.0, 0.0, 14.47]], "atoms, Å": [["Si", 6.57, 7.81, 2.37], ["Si", 1.94, 1.49, 4.29], ["Si", 10.81, 5.07, 3.91], ["Si", 9.48, 12.76, 9.82], ["Si", 7.0, 5.6, 1.51], ["Si", 5.64, 8.2, 9.79], ["Si", 14.45, 13.51, 8.99], ["Si", 7.31, 9.85, 5.96], ["Si", 0.74, 3.5, 5.04], ["Si", 2.37, 11.42, 3.59], ["Si", 2.09, 4.81, 14.35], ["Si", 14.46, 10.77, 3.48], ["Si", 0.54, 13.95, 13.18], ["Si", 7.22, 4.54, 10.69], ["Si", 10.14, 1.46, 11.73], ["Si", 7.95, 3.53, 8.66], ["Si", 5.46, 4.72, 3.18], ["Si", 8.71, 12.84, 7.53], ["Si", 2.93, 11.3, 5.94], ["Si", 4.04, 7.85, 5.95], ["Si", 6.97, 3.79, 4.8], ["Si", 13.74, 6.27, 6.9], ["Si", 14.33, 0.26, 0.88], ["Si", 6.35, 12.36, 7.85], ["Si", 5.12, 6.21, 7.41], ["Si", 3.91, 0.56, 9.15], ["Si", 6.37, 4.21, 7.04], ["Si", 9.87, 0.23, 6.33], ["Si", 6.32, 0.73, 13.68], ["Si", 10.45, 10.7, 10.67], ["Si", 10.73, 10.39, 1.17], ["Si", 11.29, 7.38, 3.68], ["Si", 14.07, 8.71, 11.32], ["Si", 6.88, 2.59, 0.6], ["Si", 0.04, 1.23, 5.83], ["Si", 1.05, 7.09, 10.29], ["Si", 9.51, 0.87, 4.11], ["Si", 4.65, 6.96, 3.68], ["Si", 4.06, 5.0, 12.95], ["Si", 12.81, 0.77, 9.34], ["Si", 2.27, 13.31, 9.62], ["Si", 7.16, 1.43, 4.48], ["Si", 12.23, 14.43, 2.04], ["Si", 3.12, 2.9, 12.24], ["Si", 8.67, 9.61, 11.96], ["Si", 10.76, 12.8, 0.63], ["Si", 10.85, 6.02, 12.67], ["Si", 10.52, 4.36, 8.83], ["Si", 9.5, 10.96, 6.2], ["Si", 12.19, 0.61, 6.91], ["Si", 0.01, 8.0, 8.3], ["Si", 1.85, 9.31, 2.56], ["Si", 11.44, 5.76, 7.15], ["Si", 6.17, 4.59, 13.98], ["Si", 5.73, 13.79, 1.05], ["Si", 1.92, 13.45, 0.88], ["Si", 1.6, 8.62, 0.3], ["Si", 1.79, 2.53, 6.98], ["Si", 13.6, 11.25, 5.67], ["Si", 5.53, 13.41, 9.86], ["Si", 7.71, 14.12, 10.35], ["Si", 9.49, 5.28, 10.86], ["Si", 5.29, 9.15, 13.45], ["Si", 1.48, 11.65, 13.41], ["Si", 2.56, 11.67, 11.28], ["Si", 10.57, 8.85, 9.02], ["Si", 11.89, 4.23, 2.02], ["Si", 11.71, 4.11, 14.15], ["Si", 11.12, 2.12, 1.24], ["Si", 14.36, 9.67, 13.46], ["Si", 0.27, 4.81, 10.46], ["Si", 9.2, 11.94, 2.23], ["Si", 6.19, 9.91, 11.41], ["Si", 0.85, 3.69, 12.52], ["Si", 2.41, 8.14, 8.54], ["Si", 14.02, 13.38, 6.61], ["Si", 4.95, 11.93, 11.68], ["Si", 1.81, 3.85, 8.92], ["Si", 5.9, 8.52, 7.4], ["Si", 9.71, 7.7, 10.92], ["Si", 8.34, 0.2, 12.56], ["Si", 5.91, 1.42, 2.45], ["Si", 8.91, 9.3, 14.35], ["Si", 9.22, 8.66, 6.88], ["Si", 4.96, 12.49, 5.92], ["Si", 11.31, 14.06, 10.82], ["Si", 9.98, 6.8, 5.63], ["Si", 6.8, 11.8, 1.97], ["Si", 1.05, 6.46, 1.32], ["Si", 2.24, 7.11, 3.41], ["Si", 1.77, 1.27, 1.95], ["Si", 3.6, 2.74, 9.95], ["Si", 12.87, 9.58, 9.43], ["Si", 6.73, 9.62, 0.78], ["Ca", 9.54, 3.54, 6.11], ["Ca", 14.0, 6.32, 13.16], ["Ca", 4.14, 10.71, 8.76], ["Ca", 2.19, 5.66, 6.63], ["Ca", 14.27, 3.17, 0.73], ["Ca", 5.07, 10.02, 4.02], ["Ca", 13.36, 3.4, 7.76], ["Ca", 3.54, 14.25, 12.7], ["Ca", 12.2, 3.41, 11.29], ["Ca", 2.81, 8.85, 11.9], ["Ca", 13.55, 11.87, 0.75], ["Ca", 12.36, 6.62, 9.89], ["Ca", 4.39, 2.58, 5.39], ["Ca", 6.65, 0.9, 7.51], ["Ca", 8.03, 6.53, 8.61], ["Ca", 11.5, 9.01, 12.92], ["Ca", 3.98, 13.88, 3.37], ["Ca", 8.83, 3.42, 2.62], ["Ca", 7.45, 12.04, 13.47], ["Ca", 8.67, 0.27, 1.23], ["Ca", 6.13, 1.98, 11.08], ["Ca", 4.0, 2.53, 0.48], ["Ca", 4.15, 7.01, 0.65], ["Ca", 9.84, 1.31, 8.93], ["Ca", 1.22, 8.89, 5.6], ["Ca", 4.0, 5.67, 10.06], ["Ca", 2.48, 4.2, 2.85], ["Ca", 9.05, 9.34, 3.61], ["Ca", 2.44, 14.13, 6.8], ["Ca", 12.1, 0.41, 13.51], ["Ca", 8.91, 3.52, 13.23], ["Ca", 7.6, 12.83, 4.67], ["Ca", 7.93, 10.19, 9.02], ["Ca", 11.75, 12.2, 8.08], ["Ca", 9.92, 6.52, 1.09], ["Ca", 7.14, 6.71, 5.13], ["Ca", 7.03, 6.97, 12.32], ["Ca", 11.22, 12.67, 4.26], ["Ca", 13.81, 5.78, 3.96], ["Ca", 12.3, 2.24, 4.15], ["Ca", 0.98, 1.41, 10.66], ["Ca", 0.82, 10.87, 8.33], ["Ca", 12.11, 8.81, 6.35], ["Ca", 13.53, 11.91, 11.41], ["Ca", 0.3, 13.62, 3.67], ["Ca", 3.83, 11.2, 0.68], ["Ca", 13.26, 8.64, 1.84]]}, "notes_on_the_results": {"doubts": ["In r²SCAN the cells have so few levels near the Fermi level that the extrapolation is doubtful.", "Above about 300 µΩ·cm, localisation and the functionals' too small gaps matter, so the true value may be far higher.", "The methods differ by over 30%."]}, "run_times": ["melting and quenching, on the learned potential PET-MAD-XS, 3 runs (141 atoms): 620 to 1,155 s each on 4 vCPUs (AMD EPYC, Intel Xeon).", "relaxations with the learned potential PET-MAD, and not DFT, 4 runs (141 to 198 atoms): 23 to 43 s each on 4 vCPUs (AMD EPYC).", "PBEsol relaxation, in VASP, 7 runs (141 to 198 atoms): 246 to 2,345 s each on 32 vCPUs (AMD EPYC, Intel Xeon).", "r²SCAN single point with optical matrix elements, in VASP, 6 runs (141 to 198 atoms): 1,052 to 3,269 s each on 32 vCPUs (AMD EPYC).", "PBEsol single point with optical matrix elements, in VASP, 6 runs (141 to 198 atoms): 478 to 1,592 s each on 32 vCPUs (AMD EPYC, Intel Xeon).", "LDA single point with optical matrix elements, in VASP, 6 runs (141 to 198 atoms): 468 to 2,015 s each on 32 vCPUs (AMD EPYC)."]}